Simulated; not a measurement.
{"formula": "NbZnGaAl", "space_group": "I-4m2", "property": "orbital make-up of the electronic states", "method": {"name": "r²SCAN, with Löwdin's projections of the states", "program": "our DFT code", "known_error": "In our tests on 61 crystals, our DFT code and VASP agreed within 0.05 eV on a centre and 1 point on a share nine times in ten, but another choice of orbitals often changes a share by 10 to 60% of itself, and typically moves a centre by 0.1 eV, or by 0.3 for an early metal's d and 0.7 for a metal's p."}, "notes": ["Our DFT code projects the states on free atoms' orbitals, made orthogonal by Löwdin's method, and our own script averages over energy, so counts and shares are approximate.", "A shell's centre is the mean energy of the middle 80% of its filled states, over all its element's atoms, and its marks are the means around their 10% and 90% points. Its count includes its share of the bonds, so a formally empty shell has one too.", "In our tests against measurement (in arXiv:1505.05245 and arXiv:2007.11150), r²SCAN put the d states of Zn and Cd 1.6 to 3.2 eV too high.", "Energies are from the Fermi level, and states are counted down to −17 eV. A shell may have gaps between its marks, so its centre is a mean and needn't be a level. Weight in a distant band can pull a mark far out, and the centre too.", "Densities of states are of both spins, and are converged to about 5%, except beside narrow peaks and in dips. Those at the Fermi level are averaged over about 0.1 eV, so beside a steep edge they take in its tail.", "The rest of the states lies in shells that aren't named, such as most elements' outer s, or in no orbital, as between the atoms. Most metals' empty p shells aren't projected on, so their neighbours' counts and shares take in part of that weight."], "structure": {"cell": {"a": 3.744, "c": 8.939}, "sites": [["Nb", "2a", 0, 0, 0], ["Zn", "2c", 0, 0.5, 0.25], ["Ga", "2b", 0, 0, 0.5], ["Al", "2d", 0, 0.5, 0.75]], "relaxed_in": "r²SCAN", "starting_structure": "a calculated one from the Alexandria database"}, "values": {"filled_shells": {"Nb 4d": {"electrons_per_atom": 4.7, "centre_eV": -1.93, "lower_mark_eV": -5.6, "upper_mark_eV": -0.5}, "Zn 3d": {"electrons_per_atom": 9.9, "centre_eV": -7.2, "lower_mark_eV": -7.5, "upper_mark_eV": -6.8}, "Ga 4s": {"electrons_per_atom": 1.1, "centre_eV": -6.39, "lower_mark_eV": -9.1, "upper_mark_eV": -2.2}, "Ga 4p": {"electrons_per_atom": 2.2, "centre_eV": -3.47, "lower_mark_eV": -7.4, "upper_mark_eV": -1.2}, "Al 3p": {"electrons_per_atom": 2.5, "centre_eV": -3.14, "lower_mark_eV": -7.9, "upper_mark_eV": -0.5}}, "states_at_the_fermi_level_per_eV_per_atom": 0.34, "mean_states_per_eV_per_atom_in_ranges_from_the_fermi_level": {"−1.5 to 0 eV": 0.64, "−0.3 to 0 eV": 0.41, "0 to 0.3 eV": 0.32, "0 to 1.5 eV": 0.21}, "shares_at_the_fermi_level_percent": {"Nb 4d": 66, "Al 3p": 20, "Ga 4p": 4, "Zn 3d": 1, "Ga 4s": 1, "the rest": 7}, "states_at_the_fermi_level_per_eV_per_atom_of_its_element": {"Nb 4d": 0.89, "Zn 3d": 0.018, "Ga 4s": 0.014, "Ga 4p": 0.055, "Al 3p": 0.27}}, "ground_state": {"method": "r²SCAN", "program": "our DFT code", "energy_above_hull_meV_per_atom": 80, "magnetic_order": "none"}, "notes_on_the_results": {"notes": ["Within 1.5 eV of the Fermi level the density of states, per eV and atom and averaged over about 0.1 eV, is highest (1.00) at −0.85 eV. It stays above half of that from −1.83 to −0.58 eV, which reaches beyond those 1.5 eV. Within 1.5 eV of the Fermi level it is lowest (0.061) at +1.05 eV."]}, "run_times": {"this_property": ["Our DFT code, r²SCAN single point with density of states (4 atoms, 10×10×10 k-mesh, 19×19×19 k-mesh for the density of states): 41 s on 4 vCPUs (AMD EPYC)."]}}